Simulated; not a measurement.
{"film": "Ru", "face": "Ru(0001)", "precursor": "Ru(acac)3", "co_reactants": ["CH3CH2OH"], "abbreviations": {"Hacac": "acetylacetone (enol), C5H8O2", "acac": "acetylacetonate, C5H7O2"}, "about": "A calculated cycle of thermal atomic layer deposition (ALD), in growth on one face of the film itself, so it says nothing of nucleation on another material. Its values are calculated, and use a measurement only where they say so. The precursor and the process may never have been tried, and volatility wasn't calculated. * marks an adsorbed species, (g) a gas and (s) a solid. Formulas show which atoms are joined, and no multiple bonds.", "caveat": "In rev-vdW-DF2's tests of this slab with Cl, CO and an adatom, a finer k-mesh than the energies' moved an energy of adsorption by up to 0.01 eV (0.5%), a wider cell (where the site was the same) by 0.01 eV (0.6%), and more held layers by 0.07 eV (3.3%), where the percentages are of those energies' mean size.", "series": ["Thermal ALD on Ru(0001) with CH3CH2OH, in which the metal's precursor changes", "Thermal ALD on Ru(0001) from Ru(acac)3, in which the co-reactant changes", "Thermal ALD from Ru(acac)3 and CH3CH2OH, in which the film or its face changes"], "conditions": "Ru(acac)3 at 10 Pa for 2 s, then CH3CH2OH at 100 Pa for 10 s, each followed by 5 s in vacuum.", "method": {"slab": "The slab was cut from the crystal at rev-vdW-DF2's lattice (a = 2.711, c = 4.276 Å), and is 6.4 Å thick, with its lowest 50% of atoms held.", "dft": "Plane-wave PAW DFT in our DFT code. Each adsorbed fragment and each step was calculated alone on a slab about 11 to 14 Å wide. Learned potentials proposed poses and paths, and rev-vdW-DF2 gave the structures and the adsorbates' harmonic vibrations. r²SCAN+rVV10, optB88-vdW and RPBE are single points on those. optB88-vdW is close kin to rev-vdW-DF2, so their agreement shows little. RPBE has no dispersion, and can leave a molecule unbound on those structures, which acts as a false barrier to its landing, so its kinetics means little for bulky precursors.", "network": "The steps were listed by rule: the loss of each ligand, the scissions of small fragments, chosen transfers of H and of ligands, and the ways to volatile products. A step outside that list may be faster. A metal complex or silane that any of our cycles doses is taken only in the pose in which it lands, even where a step makes it on the face. Some have a form that is lower by 0.2 to about 2 eV, so such a step can be far too slow. A larger ligand breaks down only by the one or two routes that a rough search with the learned potential PET-MAD found easiest, and takes H in one order. That choice matters: for one Ru precursor, adding other cycles' carbon fragments cut the growth 7 to 600 times, and the precursor's own deposition thousands of times.", "rates": "Harmonic transition-state theory, on the adsorbates' own modes less a saddle's lowest, with those under 50 cm⁻¹ raised to that, and ideal gases with their full entropy. There's no tunnelling, and equivalent paths count once. Diffusion and a molecule's landing in its adsorbed state are assumed to have no barrier. An atom joins or leaves a solid, with no barrier, as a bare adatom. On a flat face a lone one usually lies well above the solid, so the last ligand may leave more easily at a real step or island. A metal atom can also do so with one of the face's O, as at a kink, and in a further run with one halogen. Either can give etching, which may or may not be real. Where DFT's layers of a compound film's own elements, or of Al or Zn, gather into islands, atoms also pass straight between those and the solids, which can speed etching as well as growth, though a step's values are a lone adatom's. Other atoms first have to leave theirs.", "simulation": "Our own mean-field rate equations, with 15 sites a nm² and nothing fitted to measurements, ran from the clean face for up to 100 cycles. Residues can go on building up for thousands, so even a growth that isn't marked as still changing may later fall, or stop. By-products never return, one with a metal, Si or B but no C or H leaves no faster than its vapour pressure in that functional allows (where it isn't also a reactant, and the calculated solids and 100 Pa of O2 can make it up; RPBE's is often many powers of ten above the others', and can give false etching), and the face keeps its structure. In a cycle, residues stay on top and block the face, and a solid that their chemical potentials favour is only noted. The precursor was also run by itself, on the steps that all its cycles on this face share, and once more with its metal's carbides, nitrides, oxides and phosphides free to grow and one atomic layer of the film within reach. Any carbon of its own can also become graphite, with no barrier, in a third such run, and in no other. In those three its own O, and its N except on a nitride, are crowded as its other fragments are. No other solid has a surface of its own, so the model can miss the growth of an oxide that ends a real window. The cycles ended sooner only where they repeated exactly, or were very slow to integrate. Any others are marked as still changing if their deposit varied by over 5% plus 0.005 atoms a nm² in the last 30, unless they swing. A swing's mean can depend on the time steps. Bare foreign adatoms that are under 1e-20 a site name no solid, unless the face also holds islands of them, or bare carbon chains.", "crowding": "A fragment's binding weakens as in DFT's layers of it, or of one with the same two or more atoms other than H, and steeply beyond the densest, which a small cell can make too sharp for a large ligand. Any other, and NH3, is raised by the layer's spreading pressure times its van der Waals footprint, and if it's volatile by at most its binding. Any attraction in DFT's layers is left out, unless single atoms gather into islands. A gas with a calculated vapour pressure counts as volatile above 1e-4 Pa, a sharp switch that can itself start or stop the growth. Only this cycle's own layers lend their curves, so another cycle on this face may crowd the same fragment differently. A molecule that may lie on top of the layer takes almost no room, so one that evaporates slowly can pile up past a layer. A metal complex's saddle is raised as its reactants are, and any other by the mean of its two sides. There are no hydrogen bonds between unlike species, so NH3 and H2O are hindered too much. In 5678 of our rev-vdW-DF2 calculations of a fragment or a saddle in a layer of another, made after this rule was chosen, the mean rise was 0.52 eV, and 0.80 eV by this rule, whose mean error was 0.50 eV (77% of the rises' mean size). 40% of those layers were of O, CO, Cl or F, and 75% on pure metals. A full layer can jam, since a step's products need their whole size in it, which can give a false lack of growth. Growth can be very sensitive to those sizes: making one residue 7% smaller cut one cycle's a hundredfold, and giving fragments that differ only in H their own sizes, in place of one, moved some onsets by over 200 K, in several functionals alike. The model also assumes that H crowds only H, that bare metal atoms crowd only each other, that a co-reactant's own O, N, halogen, Si, B, Al or Zn species crowd only each other (but for O beside a halide or oxide precursor), and that all the rest crowd each other. In DFT's layers those groups do crowd each other. The assumption stands in for a real layer's defects and for reactions on top of it, so the groups' amounts can add up to more than a real face holds. One further run has a single group. Where a layer was calculated in two cells, and its lone fragment binds more strongly in the wider one than in the narrower, that gain is left out, as is any smaller repulsion."}, "checks_against_measurements": ["This model missed our pass mark against published processes (70% of each outcome right, and temperatures within 50 K, better than guessing their median and 75% in order). So did an earlier version, whose cases guided its changes. It ran at its own doses, on flat faces, and is fitted to no case, but wasn't built blind to any. Growth counted, self-limited or not, at any temperature that the paper tried, unless one foreign solid stayed favoured. The figures are rev-vdW-DF2's. Its new cases are too few for a pass. Of 6 processes that grew the metal, it grew it in 3, but all of those are just old cases with one more dose. In 6 that grew an oxide or a nitride, it grew no metal, but nothing else either. For 7 precursors, its temperatures of decomposition were a mean 219 K from the published ones (42% of the absolute temperature; +162 K with its sign), or 120 K (23%; +40 K) if their carbon can become graphite, against 85 K for guessing their median. Many of the published ones are only upper bounds, and one is disputed. On the old cases, which are no test of the changes, it grew the metal in 19 of the 24 that did (RPBE in 4, and rev-vdW-DF2 in 2 if every adsorbate crowds every other), and wrongly in 3 of the 11 that didn't. It was off by 78 K (16%; +58 K) in 18 lowest reported temperatures of growth, against 47 K for guessing, and by 267 K (50%; +255 K) in 8 of decomposition, or 126 K (24%; +37 K) with graphite, against 86 K. Temperatures outside 50 to 650 °C count as those ends, and without graphite 9 of the 15 precursors didn't decompose below 650 °C. Most of the processes that grew the metal burn the ligands of Ru, Rh or Ir, and none confirms the model's growth from a chloride, or of a silicide or an aluminide.", "Against the tabulated enthalpies of 26 whole reactions of 12 precursors (halides, carbonyls and RuO₄), for each molecule of precursor, the mean absolute error was 1.57 eV (47% of the mean size) in rev-vdW-DF2, 1.59 (47%) in r²SCAN+rVV10, 1.94 (57%) in optB88-vdW and 1.76 (52%) in RPBE. Every one was too far uphill in every method, so the methods' spread doesn't show this error. VASP repeated three of them in all but RPBE, and was a further 0.05 to 0.36 eV uphill (2% to 13% of the error). In rev-vdW-DF2, 93 differences between them of over 0.3 eV (5.1 on average) were 15% off, and 95% had the right sign. So rev-vdW-DF2 missed our pass mark (0.5 eV and 15%). For 3 that burn two precursors' ligands, the mean absolute error was 5.53 eV (8.9% of the mean size) in rev-vdW-DF2, 4.46 (7.1%) in r²SCAN+rVV10, 5.67 (9.1%) in optB88-vdW and 4.88 (7.8%) in RPBE. So rev-vdW-DF2 missed our pass mark (the same).", "Against 15 barriers of small molecules on Ru, Rh, Ir and NiAl, derived from measurements (three are those of functionals that match molecular beams, one of them RPBE), the mean absolute error was 0.41 eV (46% of the mean size) in rev-vdW-DF2, 0.50 (55%) in r²SCAN+rVV10, 0.35 (39%) in optB88-vdW and 0.16 (18%) in RPBE. On average rev-vdW-DF2 put the 7 from the gas 0.56 eV (77%) too low, the 5 splittings on the surface 0.29 eV (31%) too low and the 3 recombinations 0.28 eV (22%) too high. In rev-vdW-DF2, 29 differences between them of over 0.2 eV (0.87 on average) were 58% off, and 86% had the right sign. So rev-vdW-DF2 missed our pass mark (0.2 eV and 25%, with differences under 50% off and 85% right in sign). RPBE met it. Trends between faces are barely tested. No measured case had a halogen, a precursor or a large ligand, or was on Mo or a silicide.", "Against 9 binding energies of H, O and small molecules on Ru, Rh and Ir, derived from measurements, the mean absolute error was 0.33 eV (29% of the mean size) in rev-vdW-DF2, 0.49 (43%) in r²SCAN+rVV10, 0.33 (29%) in optB88-vdW and 0.29 (25%) in RPBE. In rev-vdW-DF2, all of them were too strong. RPBE's error is mostly that of NH₃ and two alkanes, which it binds too weakly or not at all. In rev-vdW-DF2, 7 differences between them of over 0.2 eV (0.61 on average) were 25% off, and 100% had the right sign. So rev-vdW-DF2 missed our pass mark (0.2 eV and 25%, with differences under 50% off and 85% right in sign). Trends between faces are barely tested. No measured case had a halogen, a precursor or a large ligand, or was on Mo or a compound."], "this_network": {"fragments": 65, "steps": {"with a saddle": 93, "with no saddle on their lowest proposed path": 3, "with an estimated top": 1}, "layers": 11}, "how_steps_are_given": "Each functional's list is the reaction energy and the barrier (electronic, in eV), and log10 of the rate constant per second at 200, 300 and 400 °C. All are for the bare face, and count from reactants that lie apart, so crowding changes them. A rate is the constant times each reactant's coverage, and a landing's is for one site at its dose's pressure. The bonds and the prefactor are rev-vdW-DF2's, and the prefactor goes with the electronic barrier at 300 °C. The lists of fastest steps rank only scissions, chosen transfers and desorption, and not additions or most other reverse steps, which may be faster.", "cycle": {"simulation": "rev-vdW-DF2's at 400 °C", "outcome": "no growth of Ru, with solid C favoured", "route": "A closed route for one unit of film, which doesn't run at any useful rate. It's pieced together from the commonest steps in any of that simulation's cycles, with a preference for taking up a co-reactant and for ordinary by-products.", "net": {"reaction": "Ru(acac)3(g) + 3/2 CH3CH2OH(g) → Ru(s) + 3/2 CH3CHO(g) + 6 C2H4(g) + 3 CO2(g)", "electronic energy, and free energy at 200, 300 and 400 °C with each gas at 1 bar, in eV": {"rev-vdW-DF2": [4.33, -2.3, -3.54, -4.76], "r²SCAN+rVV10": [5.3, -1.34, -2.58, -3.8], "optB88-vdW": [4.35, -2.28, -3.52, -4.75], "RPBE": [1.8, -4.83, -6.07, -7.3]}, "agreement": "The functionals agree on the sign at 300 °C, where they differ by up to 3.49 eV, or 89% of its mean size.", "by_other_methods": {"about": "Enthalpy at 298 K, partly from measurement. The gases and the solid's free atoms are in each method, in Gaussians, with rev-vdW-DF2's vibrations. The atoms condense by their elements' measured enthalpies of sublimation (CRC Handbook, 2000), and a compound forms from its elements in rev-vdW-DF2. It has no spin–orbit coupling, whose lowering of a heavy atom would put deposition further downhill. No rate or simulation uses it. Against the tabulated enthalpies of 12 reductions of gaseous halides and oxides by H₂, the mean absolute error was 0.46 eV (20% of the mean size) in ωB97M-V, 0.55 (23%) in ωB97M(2) and 0.35 (15%) in CCSD(T). So ωB97M-V missed our pass mark (0.5 eV and 15%). On the 26 reactions by which the slabs' methods were checked, the mean absolute error was 0.72 eV (21% of the mean size) in ωB97M-V, 0.85 (25%) in ωB97M(2) and 0.32 (9.4%) in CCSD(T). On the 3 that burn ligands, the mean absolute error was 1.68 eV (2.7% of the mean size) in ωB97M-V, 1.68 (2.7%) in ωB97M(2) and 0.32 (2.1%) in CCSD(T) (on the 1 that gave a value). No scored case had Rh or Ir.", "enthalpy_at_25_°C_eV": {"ωB97M-V": 3.22, "ωB97M(2)": 3.45}}}, "doses": [{"dose": "Ru(acac)3", "sum": "Ru(acac)3(g) + 3 CHC* → Ru(s) + 6 C2H4(g) + 3 CO2(g) + 3 C2*", "steps": [{"step": "Ru(acac)3(g) → Ru(acac)3*", "rev-vdW-DF2": [-3.3, 0.0, 3.6, 3.6, 3.5], "r²SCAN+rVV10": [-3.88, 0.0, 3.6, 3.6, 3.5], "optB88-vdW": [-3.23, 0.0, 3.6, 3.6, 3.5], "RPBE": [1.01, 1.01, -16.8, -15.0, -13.7]}, {"step": "Ru(acac)3* → Ru(CH3C(O)CHC(CH2)O)(acac)2* + H*", "rev-vdW-DF2": [-1.77, 0.24, 11.6, 11.9, 12.0], "r²SCAN+rVV10": [-2.25, 0.13, 12.8, 12.8, 12.8], "optB88-vdW": [-1.5, 0.34, 10.5, 10.9, 11.3], "RPBE": [-0.39, 0.28, 11.2, 11.5, 11.7], "bonds_at_the_saddle": "C–H 1.42 Å", "log10_prefactor": 14.0}, {"step": "Ru(CH3C(O)CHC(CH2)O)(acac)2* → Ru(acac)2* + CH3C(O)CHC(CH2)O*", "rev-vdW-DF2": [-0.54, 0.59, 7.0, 8.1, 8.9], "r²SCAN+rVV10": [-0.44, 0.82, 4.5, 6.1, 7.2], "optB88-vdW": [-0.43, 0.57, 7.3, 8.3, 9.1], "RPBE": [-0.67, 0.37, 9.4, 10.1, 10.6], "bonds_at_the_saddle": "Ru–O 2.77 Å", "log10_prefactor": 13.3}, {"step": "Ru(acac)2* → Ru(CH3C(O)CHC(CH2)O)(acac)* + H*", "rev-vdW-DF2": [-0.67, 0.23, 11.9, 12.1, 12.3], "r²SCAN+rVV10": [-0.81, 0.16, 12.7, 12.8, 12.9], "optB88-vdW": [-0.61, 0.32, 11.0, 11.3, 11.6], "RPBE": [-0.55, 0.34, 10.7, 11.1, 11.4], "bonds_at_the_saddle": "C–H 1.40 Å", "log10_prefactor": 14.1}, {"step": "Ru(CH3C(O)CHC(CH2)O)(acac)* → Ru(acac)* + CH3C(O)CHC(CH2)O*", "note": "Its top is the highest of several saddles.", "rev-vdW-DF2": [0.34, 1.27, 0.2, 2.5, 4.1], "r²SCAN+rVV10": [0.42, 1.4, -1.2, 1.3, 3.1], "optB88-vdW": [0.26, 1.33, -0.4, 2.0, 3.7], "RPBE": [-0.86, 1.04, 2.6, 4.5, 5.8], "bonds_at_the_saddle": "Ru–O 2.94 Å", "log10_prefactor": 13.6}, {"step": "Ru(acac)* → Ru(CH3C(O)CHC(CH2)O)* + H*", "rev-vdW-DF2": [-0.72, 0.23, 10.7, 10.9, 11.0], "r²SCAN+rVV10": [-0.91, 0.08, 12.4, 12.2, 12.1], "optB88-vdW": [-0.56, 0.43, 8.6, 9.2, 9.5], "RPBE": [0.11, 1.06, 1.9, 3.6, 4.8], "bonds_at_the_saddle": "C–H 1.39 Å", "log10_prefactor": 12.9}, {"step": "Ru(CH3C(O)CHC(CH2)O)* → Ru* + CH3C(O)CHC(CH2)O*", "rev-vdW-DF2": [-0.05, 0.51, 7.1, 8.0, 8.7], "r²SCAN+rVV10": [-0.1, 0.51, 7.1, 8.0, 8.7], "optB88-vdW": [0.04, 0.51, 7.1, 8.0, 8.7], "RPBE": [0.18, 0.55, 6.7, 7.7, 8.4], "bonds_at_the_saddle": "Ru–O 2.33 Å", "log10_prefactor": 12.5}, {"step": "CH3C(O)CHC(CH2)O* → CH2C(O)CHC(CH2)O* + H*", "times": "3", "rev-vdW-DF2": [-0.6, 0.17, 11.9, 12.1, 12.2], "r²SCAN+rVV10": [-0.65, 0.18, 11.8, 12.0, 12.1], "optB88-vdW": [-0.53, 0.25, 11.0, 11.3, 11.5], "RPBE": [-0.47, 0.27, 10.9, 11.2, 11.4], "bonds_at_the_saddle": "C–H 1.44 Å", "log10_prefactor": 13.5}, {"step": "CH2C(O)CHC(CH2)O* → CH2C(O)CHC(CH)O* + H*", "times": "3", "rev-vdW-DF2": [0.43, 0.96, 4.6, 6.2, 7.2], "r²SCAN+rVV10": [0.42, 0.98, 4.4, 6.0, 7.1], "optB88-vdW": [0.56, 1.09, 3.3, 5.0, 6.3], "RPBE": [0.59, 1.13, 2.9, 4.7, 6.0], "bonds_at_the_saddle": "C–H 1.65 Å", "log10_prefactor": 14.6}, {"step": "CH2C(O)CHC(CH)O* → CH2C(O)CHC(C)O* + H*", "times": "3", "rev-vdW-DF2": [-0.2, 0.45, 9.4, 10.1, 10.6], "r²SCAN+rVV10": [-0.29, 0.41, 9.9, 10.5, 10.9], "optB88-vdW": [-0.16, 0.5, 8.9, 9.7, 10.2], "RPBE": [-0.2, 0.45, 9.4, 10.1, 10.5], "bonds_at_the_saddle": "C–H 1.62 Å", "log10_prefactor": 14.0}, {"step": "CH2C(O)CHC(C)O* → CH2C(CH)O* + CCO*", "times": "3", "rev-vdW-DF2": [0.13, 0.92, 5.1, 6.7, 7.9], "r²SCAN+rVV10": [0.21, 1.06, 3.6, 5.5, 6.9], "optB88-vdW": [0.12, 0.91, 5.2, 6.8, 8.0], "RPBE": [-0.25, 0.66, 7.9, 9.1, 9.9], "bonds_at_the_saddle": "C–C 1.93 Å", "log10_prefactor": 14.9}, {"step": "CH2C(CH)O* → CH2C(C)O* + H*", "times": "3", "rev-vdW-DF2": [-0.27, 0.37, 10.2, 10.7, 11.1], "r²SCAN+rVV10": [-0.33, 0.36, 10.3, 10.8, 11.2], "optB88-vdW": [-0.23, 0.41, 9.7, 10.3, 10.8], "RPBE": [-0.22, 0.41, 9.7, 10.3, 10.8], "bonds_at_the_saddle": "C–H 1.61 Å", "log10_prefactor": 14.0}, {"step": "CH2C(C)O* → CCO* + CH2*", "times": "3", "rev-vdW-DF2": [-0.27, 0.54, 8.8, 9.7, 10.3], "r²SCAN+rVV10": [-0.24, 0.63, 7.9, 9.0, 9.7], "optB88-vdW": [-0.24, 0.61, 8.1, 9.1, 9.8], "RPBE": [-0.49, 0.41, 10.3, 10.9, 11.3], "bonds_at_the_saddle": "C–C 1.91 Å", "log10_prefactor": 14.5}, {"step": "CCO* → CO* + C*", "times": "3", "rev-vdW-DF2": [-0.63, 0.38, 9.0, 9.6, 10.0], "r²SCAN+rVV10": [-0.81, 0.31, 9.7, 10.2, 10.6], "optB88-vdW": [-0.62, 0.43, 8.4, 9.2, 9.7], "RPBE": [-0.59, 0.44, 8.4, 9.1, 9.6], "bonds_at_the_saddle": "C–C 1.76 Å", "log10_prefactor": 13.0}, {"step": "CCO* → C2* + O*", "times": "3", "rev-vdW-DF2": [-0.15, 1.95, -8.1, -4.7, -2.2], "r²SCAN+rVV10": [-0.38, 1.96, -8.2, -4.7, -2.3], "optB88-vdW": [-0.06, 2.05, -9.2, -5.5, -2.9], "RPBE": [0.3, 2.32, -12.1, -7.9, -5.0], "bonds_at_the_saddle": "C–O 1.78 Å", "log10_prefactor": 12.5}, {"step": "CO* + O* → CO2*", "times": "3", "rev-vdW-DF2": [1.39, 1.67, -4.9, -1.8, 0.4], "r²SCAN+rVV10": [1.45, 1.85, -6.7, -3.3, -0.9], "optB88-vdW": [1.46, 1.68, -5.0, -1.9, 0.3], "RPBE": [1.5, 1.68, -4.9, -1.8, 0.3], "bonds_at_the_saddle": "O–C 1.69 Å", "log10_prefactor": 12.9}, {"step": "CO2* → CO2(g)", "times": "3", "rev-vdW-DF2": [0.5, 0.5, 10.9, 11.8, 12.4], "r²SCAN+rVV10": [0.74, 0.74, 8.3, 9.7, 10.6], "optB88-vdW": [0.45, 0.45, 11.4, 12.2, 12.8], "RPBE": [-0.37, 0.0, 13.0, 13.1, 13.1], "log10_prefactor": 16.2}, {"step": "CH2* → CH* + H*", "times": "3", "rev-vdW-DF2": [-0.59, 0.07, 12.9, 12.9, 13.0], "r²SCAN+rVV10": [-0.65, 0.06, 13.0, 13.0, 13.0], "optB88-vdW": [-0.57, 0.08, 12.7, 12.8, 12.8], "RPBE": [-0.55, 0.07, 12.8, 12.9, 12.9], "bonds_at_the_saddle": "C–H 1.50 Å", "log10_prefactor": 13.5}, {"step": "CH* + C* → CHC*", "times": "3", "rev-vdW-DF2": [0.3, 1.35, -1.4, 1.1, 2.9], "r²SCAN+rVV10": [0.41, 1.48, -2.8, 0.0, 1.9], "optB88-vdW": [0.32, 1.36, -1.5, 1.1, 2.8], "RPBE": [0.26, 1.31, -0.9, 1.5, 3.2], "bonds_at_the_saddle": "C–C 2.12 Å", "log10_prefactor": 13.0}, {"step": "CHC* + H* → CH2C*", "times": "6", "rev-vdW-DF2": [0.1, 0.9, 3.8, 5.4, 6.6], "r²SCAN+rVV10": [0.18, 0.94, 3.3, 5.1, 6.3], "optB88-vdW": [-0.03, 0.91, 3.7, 5.4, 6.6], "RPBE": [-0.05, 0.89, 3.9, 5.6, 6.8], "bonds_at_the_saddle": "C–H 1.48 Å", "log10_prefactor": 13.4}, {"step": "CH2C* + H* → CH2CH*", "times": "6", "rev-vdW-DF2": [0.52, 0.62, 6.5, 7.7, 8.5], "r²SCAN+rVV10": [0.57, 0.66, 6.1, 7.3, 8.2], "optB88-vdW": [0.5, 0.62, 6.5, 7.7, 8.5], "RPBE": [0.49, 0.6, 6.7, 7.8, 8.6], "bonds_at_the_saddle": "C–H 1.52 Å", "log10_prefactor": 13.1}, {"step": "CH2CH* + H* → C2H4*", "times": "6", "rev-vdW-DF2": [0.31, 0.59, 6.7, 7.9, 8.7], "r²SCAN+rVV10": [0.35, 0.62, 6.4, 7.6, 8.4], "optB88-vdW": [0.27, 0.59, 6.7, 7.9, 8.7], "RPBE": [0.28, 0.58, 6.8, 8.0, 8.7], "bonds_at_the_saddle": "C–H 1.57 Å", "log10_prefactor": 13.1}, {"step": "C2H4* → C2H4(g)", "times": "6", "rev-vdW-DF2": [1.45, 1.45, 1.4, 4.1, 6.0], "r²SCAN+rVV10": [1.72, 1.72, -1.5, 1.7, 3.9], "optB88-vdW": [1.28, 1.28, 3.3, 5.6, 7.3], "RPBE": [0.53, 0.53, 11.2, 12.2, 12.9], "log10_prefactor": 16.9}, {"step": "Ru* → Ru(s)", "reaction_energy_eV": {"rev-vdW-DF2": -1.34, "r²SCAN+rVV10": -1.37, "optB88-vdW": -1.26, "RPBE": -1.24}}]}, {"dose": "CH3CH2OH", "sum": "3/2 CH3CH2OH(g) + 3 C2* → 3/2 CH3CHO(g) + 3 CHC*", "steps": [{"step": "CH3CH2OH(g) → CH3CH2OH*", "times": "3/2", "rev-vdW-DF2": [-0.83, 0.0, 5.1, 5.0, 5.0], "r²SCAN+rVV10": [-1.02, 0.0, 5.1, 5.0, 5.0], "optB88-vdW": [-0.88, 0.0, 5.1, 5.0, 5.0], "RPBE": [-0.03, 0.0, 1.5, 1.7, 1.8]}, {"step": "CH3CH2OH* → CH3CH2O* + H*", "times": "3/2", "rev-vdW-DF2": [-0.75, 0.72, 7.4, 8.4, 9.0], "r²SCAN+rVV10": [-0.83, 0.77, 6.9, 7.9, 8.6], "optB88-vdW": [-0.7, 0.77, 6.9, 7.9, 8.6], "RPBE": [-0.54, 0.85, 6.0, 7.1, 8.0], "bonds_at_the_saddle": "O–H 1.43 Å", "log10_prefactor": 14.7}, {"step": "CH3CH2O* → CH3CHO* + H*", "times": "3/2", "rev-vdW-DF2": [0.01, 0.74, 6.4, 7.6, 8.3], "r²SCAN+rVV10": [-0.02, 0.75, 6.2, 7.4, 8.2], "optB88-vdW": [0.1, 0.82, 5.5, 6.8, 7.7], "RPBE": [0.2, 0.87, 5.0, 6.4, 7.3], "bonds_at_the_saddle": "C–H 1.56 Å", "log10_prefactor": 14.0}, {"step": "CH3CHO* → CH3CHO(g)", "times": "3/2", "rev-vdW-DF2": [1.22, 1.22, 5.4, 7.5, 9.0], "r²SCAN+rVV10": [1.44, 1.44, 3.1, 5.6, 7.4], "optB88-vdW": [1.21, 1.21, 5.5, 7.6, 9.1], "RPBE": [0.2, 0.2, 13.0, 13.1, 13.1], "log10_prefactor": 18.3}, {"step": "C2* + H* → CHC*", "times": "3", "rev-vdW-DF2": [-0.48, 0.82, 4.7, 6.3, 7.4], "r²SCAN+rVV10": [-0.42, 0.89, 4.1, 5.7, 6.9], "optB88-vdW": [-0.52, 0.83, 4.7, 6.3, 7.3], "RPBE": [-0.55, 0.82, 4.8, 6.3, 7.4], "bonds_at_the_saddle": "C–H 1.60 Å", "log10_prefactor": 13.5}]}]}, "competing_reactions": {"fastest_steps_of_each_reactant_and_ligand": {"Ru(acac)3*": [{"step": "Ru(acac)3* → Ru(CH3C(O)CHC(CH2)O)(acac)2* + H*", "values": "as above"}, {"step": "Ru(acac)3* → Ru(acac)2* + acac*", "note": "Its top is the highest of several saddles.", "rev-vdW-DF2": [-1.77, 0.41, 8.1, 8.9, 9.5], "r²SCAN+rVV10": [-1.97, 0.45, 7.7, 8.6, 9.2], "optB88-vdW": [-1.48, 0.37, 8.5, 9.3, 9.8], "RPBE": [-0.64, 0.32, 9.1, 9.8, 10.2], "bonds_at_the_saddle": "Ru–O 2.08 Å", "log10_prefactor": 12.5}, {"step": "Ru(acac)3* + H* → Ru(acac)2* + Hacac*", "note": "Its top isn't a converged saddle, but is held where a learned potential's was.", "rev-vdW-DF2": [-1.18, 1.11, 1.6, 3.7, 5.1], "r²SCAN+rVV10": [-1.3, 1.11, 1.7, 3.7, 5.2], "optB88-vdW": [-0.93, 1.08, 1.9, 3.9, 5.3], "RPBE": [-0.16, 0.96, 3.2, 5.0, 6.3], "log10_prefactor": 13.4}, {"step": "Ru(acac)3* → Ru(acac)3(g)", "rev-vdW-DF2": [3.3, 3.3, -12.5, -6.3, -1.9], "r²SCAN+rVV10": [3.88, 3.88, -18.7, -11.4, -6.3], "optB88-vdW": [3.23, 3.23, -11.8, -5.7, -1.4], "RPBE": [-1.01, 0.0, 13.0, 13.1, 13.1], "log10_prefactor": 22.7}], "CH3CH2OH*": [{"step": "acac* + CH3CH2OH* → Hacac* + CH3CH2O*", "rev-vdW-DF2": [-0.16, 0.08, 13.0, 12.9, 12.9], "r²SCAN+rVV10": [-0.16, 0.15, 12.2, 12.3, 12.3], "optB88-vdW": [-0.15, 0.11, 12.7, 12.6, 12.6], "RPBE": [-0.06, 0.21, 11.7, 11.8, 11.9], "bonds_at_the_saddle": "O–H 1.15 Å, O–H 1.29 Å", "log10_prefactor": 13.6}, {"step": "CH3CH2OH* → CH3CH2OH(g)", "rev-vdW-DF2": [0.83, 0.83, 8.0, 9.4, 10.3], "r²SCAN+rVV10": [1.02, 1.02, 6.0, 7.8, 9.0], "optB88-vdW": [0.88, 0.88, 7.5, 9.0, 10.0], "RPBE": [0.03, 0.03, 13.0, 13.1, 13.1], "log10_prefactor": 16.7}, {"step": "CH3CH2OH* → CH3CH2O* + H*", "values": "as above"}], "acac*": [{"step": "acac* + CH3CH2OH* → Hacac* + CH3CH2O*", "values": "as above"}, {"step": "acac* → CH3C(O)CHC(CH2)O* + H*", "rev-vdW-DF2": [-0.54, 0.24, 12.0, 12.2, 12.4], "r²SCAN+rVV10": [-0.72, 0.12, 13.0, 13.1, 13.1], "optB88-vdW": [-0.45, 0.34, 11.0, 11.4, 11.7], "RPBE": [-0.41, 0.34, 11.0, 11.4, 11.7], "bonds_at_the_saddle": "C–H 1.43 Å", "log10_prefactor": 14.4}]}, "the_precursor_alone": {"about": "One dose and purge of the precursor on the clean face at 400 °C, in rev-vdW-DF2's simulation.", "gases_given_off_less_taken_up_per_nm2": {"H2(g)": 8.9, "CO(g)": 5.1, "Ru(acac)3(g)": -0.85}, "left_on_each_nm2": {"C2*": 2.9, "C*": 1.8}, "one_of_its_routes": "Ru(acac)3(g) → Ru(s) + 6 CO(g) + 21/2 H2(g) + 3 C2* + 3 C*", "steps": [{"step": "Ru(acac)3(g) → Ru(acac)3*", "values": "as above"}, {"step": "Ru(acac)3* → Ru(CH3C(O)CHC(CH2)O)(acac)2* + H*", "values": "as above"}, {"step": "Ru(CH3C(O)CHC(CH2)O)(acac)2* → Ru(acac)2* + CH3C(O)CHC(CH2)O*", "values": "as above"}, {"step": "Ru(acac)2* → Ru(CH3C(O)CHC(CH2)O)(acac)* + H*", "values": "as above"}, {"step": "Ru(CH3C(O)CHC(CH2)O)(acac)* → Ru(acac)* + CH3C(O)CHC(CH2)O*", "values": "as above"}, {"step": "Ru(acac)* → Ru(CH3C(O)CHC(CH2)O)* + H*", "values": "as above"}, {"step": "Ru(CH3C(O)CHC(CH2)O)* → Ru* + CH3C(O)CHC(CH2)O*", "values": "as above"}, {"step": "CH3C(O)CHC(CH2)O* → CH2C(O)CHC(CH2)O* + H*", "times": "3", "values": "as above"}, {"step": "CH2C(O)CHC(CH2)O* → CH2C(O)CHC(CH)O* + H*", "times": "3", "values": "as above"}, {"step": "CH2C(O)CHC(CH)O* → CH2C(O)CHC(C)O* + H*", "times": "3", "values": "as above"}, {"step": "CH2C(O)CHC(C)O* → CH2C(CH)O* + CCO*", "times": "3", "values": "as above"}, {"step": "CH2C(CH)O* → CH2C(C)O* + H*", "times": "3", "values": "as above"}, {"step": "CH2C(C)O* → CCO* + CH2*", "times": "3", "values": "as above"}, {"step": "CCO* → CO* + C*", "times": "6", "values": "as above"}, {"step": "CO* → CO(g)", "times": "6", "rev-vdW-DF2": [2.03, 2.03, -5.3, -1.7, 0.8], "r²SCAN+rVV10": [2.22, 2.22, -7.3, -3.4, -0.6], "optB88-vdW": [1.99, 1.99, -4.8, -1.3, 1.1], "RPBE": [1.65, 1.65, -1.2, 1.7, 3.7], "log10_prefactor": 16.2}, {"step": "CH2* → CH* + H*", "times": "3", "values": "as above"}, {"step": "CH* + C* → CHC*", "times": "3", "values": "as above"}, {"step": "CHC* → C2* + H*", "times": "3", "rev-vdW-DF2": [0.48, 1.31, 0.7, 2.9, 4.5], "r²SCAN+rVV10": [0.42, 1.31, 0.7, 2.9, 4.5], "optB88-vdW": [0.52, 1.35, 0.3, 2.6, 4.2], "RPBE": [0.55, 1.37, 0.0, 2.4, 4.0], "bonds_at_the_saddle": "C–H 1.60 Å", "log10_prefactor": 14.4}, {"step": "2 H* → H2*, with no saddle by assumption", "times": "21/2", "note": "Many starts of H2* fell apart as they relaxed on the learned potential PET-MAD, so the simulation lets it split and rejoin with no saddle, beside any path that has one. DFT didn't test that.", "reaction_energy_eV": {"rev-vdW-DF2": 0.71, "r²SCAN+rVV10": 0.77, "optB88-vdW": 0.67, "RPBE": 0.66}}, {"step": "H2* → H2(g)", "times": "21/2", "rev-vdW-DF2": [0.52, 0.52, 9.1, 9.9, 10.5], "r²SCAN+rVV10": [0.69, 0.69, 7.3, 8.5, 9.3], "optB88-vdW": [0.44, 0.44, 9.9, 10.6, 11.1], "RPBE": [0.28, 0.28, 11.6, 12.0, 12.3], "log10_prefactor": 14.5}, {"step": "Ru* → Ru(s)", "values": "as above"}]}, "by_thermodynamics": {"about": "Each reactant's most favourable overall reaction by itself or with the film, whatever its rate, among the calculated solids and this network's gases, by rev-vdW-DF2's free energy at 300 °C.", "Ru(acac)3": {"reaction": "Ru(acac)3(g) → Ru(s) + 27/4 C(s) + 3 CO2(g) + 21/4 CH4(g)", "electronic energy, and free energy at 200, 300 and 400 °C with each gas at 1 bar, in eV": {"rev-vdW-DF2": [-4.47, -9.47, -10.4, -11.32], "r²SCAN+rVV10": [-4.12, -9.11, -10.05, -10.97], "optB88-vdW": [-4.3, -9.3, -10.24, -11.15], "RPBE": [-5.27, -10.27, -11.2, -12.12]}, "agreement": "The functionals agree on the sign at 300 °C, where they differ by up to 1.15 eV, or 11% of its mean size."}, "CH3CH2OH": {"reaction": "CH3CH2OH(g) → 1/2 CO2(g) + 3/2 CH4(g)", "electronic energy, and free energy at 200, 300 and 400 °C with each gas at 1 bar, in eV": {"rev-vdW-DF2": [-0.68, -1.36, -1.48, -1.6], "r²SCAN+rVV10": [-0.68, -1.36, -1.48, -1.6], "optB88-vdW": [-0.71, -1.4, -1.52, -1.63], "RPBE": [-0.92, -1.61, -1.72, -1.84]}, "agreement": "The functionals agree on the sign at 300 °C, where they differ by up to 0.24 eV, or 15% of its mean size."}}, "decomposition_in_the_gas": {"method": "Single points in Gaussian bases in our DFT code, on PBE0-D3(BJ) structures, for the single steps that a search with the learned potential OrbMol-v2 found likeliest. Saddles have transition-state theory's rates, and bonds that break without one a ceiling, from rejoining at every collision. The rates are for 10 Pa of the vapour in 100 Pa of N2, and are forward ones alone, so less is lost where the products rejoin. Surfaces, chains and routes of several steps aren't counted, and can be far faster. Against 5 measured rates of silanes' and aluminium alkyls' eliminations at high pressure, the rates were off by a mean factor of 18.1 in ωB97M-V, 19.8 in PBE0-D3(BJ) and 86.0 in r²SCAN-D4. As free-energy barriers, in ωB97M-V, 8 differences between them of over 0.2 eV (0.68 on average) were 29% off, and 100% had the right sign. So ωB97M-V missed our pass mark (tenfold, with differences under 50% off and 85% right in sign). No transition metal's rate was checked, nor the slowing at low pressure. These rates aren't in the simulation.", "Ru(acac)3": {"fastest_at_400_°C": "Ru(acac)3 → Ru(CH3C(O)CHCO)(acac)2 + CH3", "log10 of a ceiling on the calculated channels' forward rate per second at 200, 300 and 400 °C": {"ωB97M-V": [-11.2, -6.0, -2.2], "PBE0-D3(BJ)": [-10.8, -5.5, -1.7], "r²SCAN-D4": [-7.6, -3.1, 0.1], "ωB97M(2)": [-9.3, -4.5, -1.1]}}, "CH3CH2OH": {"fastest_at_400_°C": "CH3CH2OH → C2H4 + H2O", "log10 of the calculated channels' forward rate per second at 200, 300 and 400 °C": {"ωB97M-V": [-16.4, -11.2, -7.5], "PBE0-D3(BJ)": [-16.1, -10.9, -7.2], "r²SCAN-D4": [-14.7, -9.7, -6.2], "ωB97M(2)": [-16.9, -11.6, -7.8], "CCSD(T)": [-17.1, -11.8, -7.9]}}}}, "simulated_growth": {"about": "Simulated every 25 °C. Growth is the metal's atoms a nm² in the last cycle, and counts from 0.15. It's unlimited, as in chemical vapour deposition, if it's over 30 or if a dose of the precursor by itself still deposits over a quarter as much after 200 to 1,900 s of it, on the shared steps, which lack any traps or routes that this cycle's add. That deposit may then still be changing, by tenfold or more. What one reactant deposits otherwise is named at about that share, and etching is a net loss of the metal. Such rates assume an endless supply of gas. Self-limited growth needn't be saturated, since the cycle may clear the residues that stop a reactant by itself. A window is where growth is self-limited, the metal's share of the deposit is within 9 at.% of the film's, the precursor doesn't go on depositing with its residues, and no foreign solid is named. One is named only if it's favoured at the end of every dose (in unlimited growth, of the precursor's), among the elements and the incomplete set of compounds, nearly all binary, that were calculated. The face also has to hold over one atom a nm² of each of its foreign elements, even if only in whole ligands, so a solid may be favoured within a window too. Of several, the one that gains most for each of its atoms is named, though another may be more stable. All four functionals put every checked deposition from a halide, a carbonyl or RuO4 too far uphill, by about half of its enthalpy's mean size, so a lack of growth, or etching, may be false even where they agree.", "doubt": "The precursor's carbon has no sink in the model's main runs, so any that stays shuts the face, and limits the growth by assumption. A lack of deposition by the precursor alone, or a window's upper end, is therefore no sign that it's stable. In the other limit, if its carbon can also become graphite with no barrier, which may be too easy, the precursor alone first goes on depositing at 175 °C in rev-vdW-DF2. Only bare C atoms and chains become graphite, so any other fragments can jam the face, and delay that by over 100 K.", "rev-vdW-DF2": {"outcomes": {"50 to 650 °C": "no growth of Ru, with solid C favoured"}, "°C": [100, 150, 200, 250, 300, 350, 400], "Ru in a cycle": [0, 0, 0, 0, 0, 0, 0], "Ru from the precursor alone, with no sink for its carbon": [0, 0, 0, 0, 0, 0, 0], "Ru from the precursor alone, if its residues can form solids, and its carbon graphite, with no barrier": [0, 0.025, 0.96, 15, 150, 1100, 6000], "C left in broken ligands by its first dose": [9.2, 10, 16, 13, 11, 9.0, 7.7], "at_400_°C_where_the_cycles_give_no_growth": {"left_on_each_nm2": {"C2*": 5.9, "C*": 0.14, "CHC*": 0.074}}}, "r²SCAN+rVV10": {"outcomes": {"50 to 650 °C": "no growth of Ru, with solid C favoured"}, "°C": [100, 150, 200, 250, 300, 350, 400], "Ru in a cycle": [0, 0, 0, 0, 0, 0, 0], "Ru from the precursor alone, with no sink for its carbon": [0, 0.0057, 0, 0, 0, 0, 0], "Ru from the precursor alone, if its residues can form solids, and its carbon graphite, with no barrier": [0, 0.0072, 0.12, 2.3, 28, 240, 1400], "C left in broken ligands by its first dose": [9.2, 9.1, 10, 15, 12, 12, 11], "at_400_°C_where_the_cycles_give_no_growth": {"left_on_each_nm2": {"C2*": 6.1, "CHC*": 0.11, "CH*": 0.074, "C*": 0.072}}}, "optB88-vdW": {"outcomes": {"50 to 650 °C": "no growth of Ru, with solid C favoured"}, "°C": [100, 150, 200, 250, 300, 350, 400], "Ru in a cycle": [0, 0, 0, 0, 0, 0, 0], "Ru from the precursor alone, with no sink for its carbon": [0, 0.013, 0, 0, 0, 0, 0], "Ru from the precursor alone, if its residues can form solids, and its carbon graphite, with no barrier": [0, 0.043, 1.3, 14, 160, 1000, 5100], "C left in broken ligands by its first dose": [9.1, 9.3, 13, 11, 9.2, 8.0, 7.0], "at_400_°C_where_the_cycles_give_no_growth": {"left_on_each_nm2": {"C2*": 5.6, "C*": 0.33, "CHC*": 0.053}}}, "RPBE": {"outcomes": {"50 to 500 °C": "no growth of Ru", "525 to 650 °C": "no growth of Ru, with solid C favoured"}, "°C": [100, 150, 200, 250, 300, 350, 400], "Ru in a cycle": [0, 0, 0, 0, 0, 0, 0], "Ru from the precursor alone, with no sink for its carbon": [0, 0, 0, 0, 0, 0, 0], "Ru from the precursor alone, if its residues can form solids, and its carbon graphite, with no barrier": [0, 0, 0, 0, 0, 0, 0], "C left in broken ligands by its first dose": [0, 0, 0, 0, 0, 0, 0], "at_400_°C_where_the_cycles_give_no_growth": {"left_on_each_nm2": {"C*": 0.45, "O*": 0.16}}}, "rev-vdW-DF2, if every adsorbate crowds every other": {"50 to 650 °C": "no growth of Ru, with solid C favoured"}}, "one_simulated_cycle": {"about": "Cycle 100 of rev-vdW-DF2's simulation at 400 °C, on each nm². Only the largest amounts are given.", "doses": [{"dose": "Ru(acac)3", "gases_given_off_less_taken_up": {"H2(g)": 0.018}, "left_after_its_purge": {"C2*": 5.9, "C*": 0.14, "CHC*": 0.052}}, {"dose": "CH3CH2OH", "gases_given_off_less_taken_up": {"CH3CH2OH(g)": -0.083, "H2(g)": 0.074, "CH3CHO(g)": 0.071, "CH2CHOH(g)": 0.0056}, "left_after_its_purge": {"C2*": 5.9, "C*": 0.14, "CHC*": 0.074}}]}, "simulated_window_up_to_400_°C": {"rev-vdW-DF2": "none", "r²SCAN+rVV10": "none", "optB88-vdW": "none", "RPBE": "none", "agreement": "No functional has one.", "rev-vdW-DF2, if every adsorbate crowds every other": "none"}}